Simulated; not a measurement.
{"material": "amorphous SiO₂/largely crystalline HfO₂ with an oxide layer of 75% Ag and 25% Sr", "family": "dipole layers between amorphous silica and largely crystalline hafnia", "design": {"dopant": "Ag", "codopant": "Sr", "share": 25}, "added_cations_1e14_per_cm2": {"Ag": 5.44, "Sr": 1.81}, "method": "Learned potentials made this structure. NEP89 quenched the two films, and PET-MAD relaxed them, and then, with every mass set to 25 u, melted the middle of the stack at 5000 K, held it at 3200 K for 4.5 ps, cooled it to 1400 K in 9 ps and then to 100 K, and relaxed it. r²SCAN at 500 eV (PAW, Γ point, dipole correction) then relaxed it for up to 12 steps, towards 0.12 eV/Å. Atoms tagged 0 stayed where the potentials put them, and those tagged 2 moved as one body. The undoped stacks' and crystalline oxides' values were calculated beforehand in the DFT code, with the same PAW files. A threshold shift is the vacuum step of a blank, which is the same stack with a layer of HfO₂, less this stack's.", "check_against_measurements": "This method missed its check: for six elements, differences between mean shifts were 0.32 V off, where 0.25 was allowed and predicting no change gives 0.44. That supports a large change's direction, and not its size. The other quantities are unchecked. No measured shift was compared for Ag. Measured with Sr alone, in other stacks: the most negative of five caps of unknown dose (Kirsch et al., Applied Physics Letters, 2008), whose shifts were 0.25 to 0.6 V in size (Sivasubramani et al., VLSI Symposium 2007).", "limits": "There is no silicon channel, gate metal or fixed charge, and the layer was put at the interface by hand. The potentials have no explicit long-range electrostatics. PET-MAD's energies favour large dipoles more than r²SCAN's do, so it probably exaggerates differences between layers. The slab's free faces can set its gap. The melt's height is fixed by an assumed volume for each oxide, which the added thickness mostly repeats.", "note": "This is one small glass. Its step scatters from glass to glass by 0.6 to 1.2 V, depending on the layer, so only the mean of many is a prediction. A state's shares are as the DFT code divides it among the atoms, and another division would give other shares.", "zero_of_the_shifts": "The blank only adds HfO₂ to HfO₂, which should shift nothing, yet its vacuum step lies 0.26 ± 0.05 V from that of the stack with no layer, for an unknown cause. So the zero of these shifts is unsure by about that much, and those from the blank were mostly more negative than the measured ones.", "threshold_shift_of_all_cells_V": {"mean": -1.051, "standard_error": 0.075, "cells": 123, "mean_from_the_stack_with_no_layer": -0.787}, "r2SCAN": {"vacuum_step_hafnia_less_silica_eV": -0.972, "slab_gap_eV": 2.532, "highest_filled_state_shares": {"O": 0.4, "Si": 0.02, "Hf": 0.0, "Ag": 0.57, "Sr": 0.0}, "lowest_empty_state_shares": {"O": 0.47, "Si": 0.05, "Hf": 0.06, "Ag": 0.41, "Sr": 0.01}, "threshold_shift_V": -0.647, "largest_force_left_eV_per_angstrom": 0.173, "dopants": {"Ag": {"effective_coordination_number": 5.11, "oxygen_bond_angstrom": 2.51, "share_of_its_oxygens_on_Si": 0.73, "share_of_its_oxygens_on_Hf": 0.57}, "Sr": {"effective_coordination_number": 5.36, "oxygen_bond_angstrom": 2.558, "share_of_its_oxygens_on_Si": 0.92, "share_of_its_oxygens_on_Hf": 0.23}}, "Si_O_Si_bridges": 40, "oxygens_on_one_Si": 16, "O_O_bonds": 0}, "structure_from_the_learned_potentials": {"cell_angstrom": [10.5, 10.5, 29.0], "elements": "O O O O O O Si Si O Si Si O Si Si O O O Si O O O O O Si O Si O O O O O O Si O O Si Si Si O Si O O O O Si O O O Si O O Si Si Si O Si O O O Si O Si O O O Si O O O Si O O O Hf O Hf O O Hf O O O O O Hf Hf O O O O O O Hf O Hf O O O O Hf O O O O O O Hf Hf Hf Hf O O Hf O O O Hf Hf O O O Hf O O O Hf Hf Hf O Hf O O O Hf Hf O O Hf O O O O O Hf Ag Ag O O O Ag Sr Ag O O Ag Ag Sr", "tags": "0100101101011100000011111000011001011101100101010000111000100011111111112112211222121222121121121111222111121211222221222121222221211211121121111111111111111", "positions_angstrom": [[6.141, 8.973, 7.612], [0.538, 4.044, 11.757], [9.391, 1.949, 9.372], [10.166, 5.298, 6.566], [1.012, 7.83, 10.21], [6.963, 2.756, 8.725], [8.362, 3.21, 9.479], [0.442, 8.947, 13.939], [1.742, 6.793, 5.794], [4.32, 0.088, 10.515], [8.683, 5.002, 7.172], [8.863, 0.325, 11.459], [9.491, 4.649, 11.835], [1.619, 1.414, 16.5], [5.403, 3.307, 6.767], [3.148, 7.397, 7.971], [1.824, 9.548, 8.296], [3.17, 6.574, 6.566], [3.683, 3.306, 8.745], [4.172, 9.455, 9.362], [4.513, 9.881, 11.908], [8.149, 1.623, 13.69], [9.712, 6.121, 11.118], [4.328, 2.448, 10.001], [5.25, 6.273, 11.374], [0.199, 6.823, 6.317], [8.494, 9.266, 6.888], [4.538, 7.1, 5.838], [6.724, 8.22, 5.317], [5.164, 3.609, 10.829], [4.162, 2.44, 14.512], [7.877, 6.436, 6.951], [0.592, 8.653, 8.882], [3.216, 1.422, 10.689], [10.077, 9.801, 9.366], [9.025, 0.405, 9.858], [0.396, 7.157, 11.531], [6.733, 9.427, 14.828], [7.638, 0.006, 9.127], [5.632, 6.84, 16.004], [3.081, 0.743, 16.53], [3.407, 5.007, 6.818], [8.854, 4.558, 8.746], [1.62, 6.376, 12.302], [5.357, 8.448, 6.256], [8.797, 4.889, 13.261], [4.016, 9.436, 6.598], [1.537, 2.297, 15.11], [8.147, 7.855, 6.106], [7.968, 3.675, 6.487], [6.979, 1.038, 6.779], [7.304, 10.127, 7.6], [2.815, 3.335, 14.762], [4.725, 5.172, 10.387], [7.661, 9.531, 13.48], [4.506, 4.257, 7.734], [0.11, 7.644, 7.719], [5.345, 5.358, 8.647], [6.3, 7.831, 14.797], [3.329, 9.028, 8.046], [9.567, 7.525, 5.338], [6.842, 2.643, 7.115], [8.392, 3.682, 11.049], [10.123, 10.378, 13.825], [5.36, 1.183, 9.827], [8.712, 0.271, 13.076], [3.046, 4.91, 10.772], [5.662, 7.654, 17.493], [6.672, 5.568, 16.049], [1.983, 4.792, 12.0], [10.272, 8.183, 12.601], [2.026, 9.082, 13.751], [10.371, 3.767, 23.681], [5.011, 1.383, 16.089], [0.55, 0.287, 16.93], [10.369, 10.457, 22.156], [5.12, 9.339, 21.868], [6.928, 5.468, 20.032], [5.389, 6.578, 19.47], [5.119, 6.617, 21.669], [5.12, 4.087, 21.859], [6.868, 3.768, 23.678], [3.214, 2.968, 19.772], [8.619, 9.342, 21.863], [5.048, 1.473, 19.459], [6.869, 5.206, 22.149], [10.372, 6.573, 23.621], [10.367, 1.324, 23.632], [5.438, 0.174, 17.846], [1.619, 9.337, 21.864], [10.306, 5.4, 20.012], [5.184, 5.054, 18.142], [1.619, 7.865, 23.253], [3.322, 0.331, 19.945], [3.342, 4.183, 18.096], [8.62, 4.092, 21.867], [8.671, 0.13, 18.321], [1.678, 8.26, 18.268], [8.763, 8.112, 17.945], [7.038, 9.413, 18.203], [5.127, 1.366, 21.672], [8.62, 6.619, 21.666], [3.366, 9.013, 23.683], [6.796, 0.263, 20.013], [3.398, 5.932, 19.81], [8.807, 2.826, 17.743], [6.944, 3.986, 17.522], [1.62, 2.618, 23.257], [8.607, 6.78, 19.528], [5.119, 7.866, 23.256], [1.475, 5.25, 18.106], [3.029, 4.195, 16.1], [10.372, 5.204, 22.15], [3.37, 6.57, 23.625], [1.624, 6.614, 21.667], [10.368, 9.014, 23.68], [3.369, 10.451, 22.155], [10.393, 9.343, 18.324], [6.869, 6.574, 23.624], [6.87, 9.015, 23.681], [8.621, 1.372, 21.672], [1.696, 1.582, 19.671], [1.621, 4.085, 21.863], [6.871, 7.998, 19.711], [3.371, 3.764, 23.68], [3.37, 5.203, 22.15], [8.619, 7.869, 23.251], [5.121, 2.62, 23.254], [3.372, 1.322, 23.624], [8.472, 1.67, 19.532], [1.616, 1.365, 21.674], [7.501, 9.704, 16.2], [1.471, 2.558, 17.751], [6.87, 10.457, 22.156], [10.298, 4.07, 18.406], [0.2, 0.102, 19.914], [5.424, 10.36, 14.82], [8.62, 2.619, 23.258], [6.592, 2.725, 16.03], [6.764, 2.749, 19.28], [6.874, 1.325, 23.632], [10.335, 2.701, 19.851], [4.624, 2.588, 17.757], [1.461, 6.733, 19.536], [8.892, 6.772, 15.882], [3.099, 0.543, 13.36], [10.298, 7.912, 19.888], [8.675, 5.313, 17.998], [0.093, 8.088, 15.282], [8.907, 1.331, 15.868], [6.785, 3.524, 13.557], [3.547, 9.042, 17.39], [2.58, 4.182, 13.389], [4.156, 6.674, 15.442], [2.073, 7.18, 15.722], [8.087, 7.032, 13.239], [4.044, 7.771, 12.952]]}, "structure_after_r2SCAN": {"cell_angstrom": [10.5, 10.5, 29.0], "elements": "O O O O O O Si Si O Si Si O Si Si O O O Si O O O O O Si O Si O O O O O O Si O O Si Si Si O Si O O O O Si O O O Si O O Si Si Si O Si O O O Si O Si O O O Si O O O Si O O O Hf O Hf O O Hf O O O O O Hf Hf O O O O O O Hf O Hf O O O O Hf O O O O O O Hf Hf Hf Hf O O Hf O O O Hf Hf O O O Hf O O O Hf Hf Hf O Hf O O O Hf Hf O O Hf O O O O O Hf Ag Ag O O O Ag Sr Ag O O Ag Ag Sr", "tags": "0100101101011100000011111000011001011101100101010000111000100011111111112112211222121222121121121111222111121211222221222121222221211211121121111111111111111", "positions_angstrom": [[6.141, 8.973, 7.612], [0.58, 4.162, 11.462], [9.391, 1.949, 9.372], [10.166, 5.298, 6.566], [0.947, 7.867, 10.252], [6.963, 2.756, 8.725], [8.368, 3.209, 9.48], [0.316, 9.044, 13.99], [1.742, 6.793, 5.794], [4.299, 0.12, 10.484], [8.683, 5.002, 7.172], [8.986, 0.33, 11.38], [9.526, 4.678, 11.795], [1.674, 1.528, 16.017], [5.403, 3.307, 6.767], [3.148, 7.397, 7.971], [1.824, 9.548, 8.296], [3.17, 6.574, 6.566], [3.683, 3.306, 8.745], [4.172, 9.455, 9.362], [4.467, 9.909, 11.861], [7.958, 1.659, 13.395], [9.586, 6.212, 11.136], [4.318, 2.471, 10.007], [5.442, 6.285, 11.324], [0.199, 6.823, 6.317], [8.494, 9.266, 6.888], [4.538, 7.1, 5.838], [6.724, 8.22, 5.317], [5.08, 3.674, 10.838], [4.328, 2.528, 14.152], [7.877, 6.436, 6.951], [0.592, 8.653, 8.882], [3.18, 1.438, 10.626], [10.077, 9.801, 9.366], [9.042, 0.412, 9.812], [0.291, 7.226, 11.58], [6.566, 9.388, 14.402], [7.638, 0.006, 9.127], [5.59, 6.801, 15.575], [3.15, 0.917, 16.143], [3.407, 5.007, 6.818], [8.854, 4.558, 8.746], [1.551, 6.42, 12.267], [5.357, 8.448, 6.256], [8.974, 4.846, 13.285], [4.016, 9.436, 6.598], [1.654, 2.347, 14.58], [8.147, 7.855, 6.106], [7.968, 3.675, 6.487], [6.979, 1.038, 6.779], [7.304, 10.127, 7.6], [2.96, 3.378, 14.345], [4.782, 5.25, 10.321], [7.505, 9.556, 13.079], [4.506, 4.257, 7.734], [0.11, 7.644, 7.719], [5.345, 5.358, 8.647], [6.334, 7.757, 14.389], [3.329, 9.028, 8.046], [9.567, 7.525, 5.338], [6.842, 2.643, 7.115], [8.387, 3.729, 11.037], [9.956, 10.428, 13.779], [5.368, 1.22, 9.858], [8.586, 0.294, 12.925], [3.097, 5.252, 10.554], [5.689, 7.644, 17.021], [6.497, 5.44, 15.496], [2.009, 4.924, 11.738], [10.176, 8.16, 12.717], [1.901, 9.12, 13.782], [10.378, 3.856, 23.118], [5.146, 1.326, 15.672], [0.627, 0.384, 16.414], [10.376, 10.547, 21.592], [5.126, 9.429, 21.305], [6.91, 5.516, 19.471], [5.374, 6.658, 18.955], [5.126, 6.707, 21.106], [5.127, 4.177, 21.296], [6.874, 3.858, 23.115], [3.236, 2.949, 19.213], [8.626, 9.432, 21.3], [5.053, 1.547, 18.951], [6.876, 5.296, 21.586], [10.379, 6.663, 23.058], [10.374, 1.414, 23.069], [5.388, 0.213, 17.422], [1.625, 9.427, 21.301], [10.308, 5.494, 19.458], [5.163, 5.137, 17.656], [1.625, 7.955, 22.689], [3.328, 0.357, 19.443], [3.355, 4.239, 17.659], [8.627, 4.182, 21.304], [8.702, 0.068, 17.741], [1.735, 8.306, 17.688], [8.591, 8.063, 17.313], [7.003, 9.445, 17.726], [5.134, 1.456, 21.108], [8.626, 6.709, 21.103], [3.373, 9.103, 23.12], [6.847, 0.291, 19.476], [3.374, 5.934, 19.29], [8.84, 2.83, 17.303], [6.877, 3.954, 17.119], [1.626, 2.708, 22.694], [8.568, 6.814, 18.932], [5.126, 7.956, 22.692], [1.469, 5.334, 17.551], [3.032, 4.318, 15.632], [10.378, 5.294, 21.586], [3.377, 6.66, 23.062], [1.631, 6.704, 21.104], [10.374, 9.104, 23.116], [3.376, 10.541, 21.591], [10.323, 9.223, 17.47], [6.875, 6.664, 23.06], [6.876, 9.105, 23.118], [8.627, 1.462, 21.108], [1.66, 1.509, 19.093], [1.628, 4.175, 21.3], [6.858, 8.051, 19.243], [3.377, 3.854, 23.117], [3.377, 5.293, 21.587], [8.625, 7.959, 22.688], [5.128, 2.71, 22.69], [3.379, 1.412, 23.061], [8.589, 1.612, 18.983], [1.622, 1.455, 21.111], [7.304, 9.904, 15.715], [1.462, 2.667, 17.232], [6.876, 10.547, 21.593], [10.298, 4.118, 17.909], [0.122, 0.191, 19.343], [5.141, 10.159, 14.438], [8.627, 2.709, 22.695], [6.709, 2.639, 15.646], [6.824, 2.745, 18.836], [6.881, 1.414, 23.069], [10.388, 2.779, 19.356], [4.771, 2.729, 17.238], [1.458, 6.834, 18.97], [8.927, 6.472, 15.036], [2.87, 0.592, 13.13], [10.253, 7.982, 19.164], [8.631, 5.301, 17.463], [-0.056, 8.318, 15.406], [9.028, 1.577, 15.446], [6.71, 3.656, 13.37], [3.304, 9.028, 16.152], [2.75, 4.206, 12.965], [4.076, 6.816, 15.047], [1.796, 6.652, 15.464], [7.448, 6.953, 12.282], [3.871, 7.836, 12.813]]}, "run_times": ["melt and quench of 2 cells with the learned potential PET-MAD, 64 runs (157 atoms): 2,708 to 5,599 s each on 4 vCPUs (AMD EPYC, Intel Xeon).", "r²SCAN relaxation, 125 runs (157 atoms): 108 to 845 s each on 16 vCPUs (AMD EPYC, Intel Xeon).", "HSE06 single point, 4 runs (157 atoms): 424 to 968 s each on 16 vCPUs (AMD EPYC, Intel Xeon)."]}